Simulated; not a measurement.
{"formula": "C9H7FO", "space_group": "P-1", "property": "band gap", "method": {"name": "HSE06, without phonons or spin–orbit coupling, but for the values that name the coupling", "program": "dft", "known_error": "In our tests on crystals of molecules or rare-gas atoms, HSE06's gap was 2 to 4.6 eV narrower than our G₀W₀'s and 3.8 narrower than one measured band gap, though 0.3 above one edge of absorption."}, "notes": ["Coordinates of k are in the reciprocal axes of the conventional cell."], "structure": {"cell": {"a": 6.449, "b": 9.21, "c": 12.057, "alpha": 98.82, "beta": 93.98, "gamma": 107.58}, "sites": [["C", "2i", 0.0034, 0.1874, 0.4392], ["C", "2i", 0.0151, 0.4882, 0.7189], ["C", "2i", 0.0484, 0.6868, 0.6121], ["C", "2i", 0.0659, 0.3997, 0.3138], ["C", "2i", 0.1361, 0.9457, 0.8855], ["C", "2i", 0.1606, 0.7173, 0.9829], ["C", "2i", 0.1796, 0.8638, 0.4862], ["C", "2i", 0.2042, 0.4608, 0.685], ["C", "2i", 0.2358, 0.6592, 0.5749], ["C", "2i", 0.2418, 0.0483, 0.8195], ["C", "2i", 0.2377, 0.8407, 0.9132], ["C", "2i", 0.3164, 0.5481, 0.6116], ["C", "2i", 0.3204, 0.7589, 0.494], ["C", "2i", 0.3379, 0.6375, 0.9831], ["C", "2i", 0.4355, 0.8408, 0.8731], ["C", "2i", 0.4385, 0.051, 0.7774], ["C", "2i", 0.4641, 0.0562, 0.1956], ["C", "2i", 0.493, 0.2817, 0.0879], ["H", "2i", -0.0214, 0.9456, 0.9111], ["H", "2i", 0.0057, 0.0924, 0.3732], ["H", "2i", -0.0012, 0.6385, 0.9462], ["H", "2i", 0.1181, 0.8538, 0.3976], ["H", "2i", 0.1664, 0.2306, 0.4876], ["H", "2i", 0.1416, 0.7683, 0.068], ["H", "2i", 0.2092, 0.3814, 0.28], ["H", "2i", 0.2584, 0.3719, 0.7152], ["H", "2i", 0.2839, 0.984, 0.5155], ["H", "2i", 0.2749, 0.5137, 0.9473], ["H", "2i", 0.3128, 0.061, 0.2279], ["H", "2i", 0.4176, 0.6453, 0.0678], ["H", "2i", 0.4629, 0.5285, 0.5829], ["H", "2i", 0.5064, 0.1331, 0.7234], ["O", "2i", 0.3279, 0.3139, 0.1088], ["O", "2i", 0.4752, 0.7581, 0.441], ["F", "2i", 0.0957, 0.6007, 0.2119], ["F", "2i", 0.1446, 0.1513, 0.7917]], "relaxed_in": "r²SCAN+rVV10", "starting_structure": "a measured one from the Crystallography Open Database"}, "values": {"band_gap_eV": 4.28, "gap_type": "indirect, but nearly direct", "valence_top_at": "zone-boundary point k = (0.5, −0.5, 0.5)", "conduction_bottom_at": "zone-boundary point k = (0.5, −0.5, 0)", "least_direct_gap_eV": 4.29, "least_direct_gap_at": "zone-boundary point k = (0.5, −0.5, 0.5)", "band_gap_with_spin_orbit_eV": 4.28}, "ground_state": {"method": "r²SCAN+rVV10", "program": "dft", "energy_above_hull_meV_per_atom": 209, "band_gap_eV": 3.13, "magnetic_order": "none"}, "notes_on_the_results": {"notes": ["At their nearest, the two edges' k-points lie 0.27 Å⁻¹ apart.", "Spin–orbit coupling doesn't change the gap in r²SCAN on this structure, and so is taken not to change HSE06's.", "The remaining notes are on the crystal's structure and ground state.", "Its volume ends 9% smaller than in the measured structure from which it began. The calculation leaves out thermal and zero-point expansion."]}, "run_times": {"this_property": ["HSE06 single point with band energies (72 atoms, 12 k-points, bands at 6 k-points): 31 s on 32 vCPUs (Intel Xeon).", "r²SCAN single point, 2 runs (72 atoms): 15 s (18 k-points) and 33 s (72 k-points) on 16 vCPUs (Intel Xeon).", "r²SCAN single point with band energies, 2 runs (72 atoms, 18 k-points): 18 s (bands at 14 k-points) and 40 s (bands at 53 k-points) on 16 vCPUs (Intel Xeon).", "r²SCAN+SOC single point with band energies (72 atoms, 18 k-points, with a search for the band edges over many further k-points): 58 s on 16 vCPUs (Intel Xeon).", "Together these used 60 vCPU-minutes.", "Of these, the runs added for a study of the band edges with spin–orbit coupling (methods run: r²SCAN, r²SCAN+SOC) used 44 vCPU-minutes.", "A calculation may also rest on runs that weren't added for it."]}}